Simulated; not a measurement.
{"formula": "Ni15Te12O34Cl10", "space_group": "P-1", "property": "magnetic ground state among collinear orders", "method": {"name": "r²SCAN+U (U = 2.4 eV on Ni)", "program": "dft", "known_error": "On oxides and halides with a U in our tests, it told rightly whether a magnet has a net moment or is an antiferromagnet in 158 of 184, missed measured ordered moments by 0.3 μB on average, and gave an order to 10 of 11 that really have none. Its competing phases and elements may have used any of our builds. Put on one zero, their energies agreed within 0.13 meV per atom in nine of ten, but about one magnetic run in fifty ended in another state."}, "notes": ["The moments are spins alone, and a site's is that within a sphere whose radius is about 0.4 of its atom's shortest bond.", "A label such as Ni1 counts that element's sites, in the structure's order.", "The values with spin–orbit coupling rest on a further run, with no atom moved and the spins started along c. All the others leave it out.", "In our tests on oxides of divalent Mn or Ni, the gap in r²SCAN with a U was mostly too narrow, by up to 1.8 eV."], "caution": "Some of these results are doubtful; see the notes after them.", "structure": {"cell": {"a": 10.293, "b": 10.417, "c": 11.731, "alpha": 74.11, "beta": 74.16, "gamma": 63.44}, "sites": [["Ni", "1a", 0, 0, 0], ["Ni", "2i", 0.0445, 0.7607, 0.2433], ["Ni", "2i", 0.0739, 0.7113, 0.8313], ["Ni", "2i", 0.1212, 0.4668, 0.0779], ["Ni", "2i", 0.2325, 0.2376, 0.5342], ["Ni", "2i", 0.2494, 0.9414, 0.7519], ["Ni", "2i", 0.2989, 0.9118, 0.1656], ["Ni", "2i", 0.4666, 0.1184, 0.0779], ["Te", "2i", 0.0555, 0.5455, 0.6211], ["Te", "2i", 0.2214, 0.2115, 0.8983], ["Te", "2i", 0.2648, 0.7064, 0.0106], ["Te", "2i", 0.3939, 0.3181, 0.253], ["Te", "2i", 0.4299, 0.431, 0.8158], ["Te", "2i", 0.4444, 0.9426, 0.3809], ["Cl", "2i", 0.085, 0.092, 0.6081], ["Cl", "2i", 0.1109, 0.0967, 0.2673], ["Cl", "2i", 0.2754, 0.7076, 0.3276], ["Cl", "2i", 0.2841, 0.7345, 0.6668], ["Cl", "2i", 0.3871, 0.3603, 0.5437], ["O", "2i", 0.0325, 0.5638, 0.7823], ["O", "2i", 0.0723, 0.3288, 0.0086], ["O", "2i", 0.0898, 0.3454, 0.667], ["O", "2i", 0.1269, 0.8361, 0.9006], ["O", "2i", 0.1276, 0.1059, 0.8694], ["O", "2i", 0.1364, 0.399, 0.402], ["O", "2i", 0.1462, 0.6206, 0.1301], ["O", "2i", 0.162, 0.8695, 0.1007], ["O", "2i", 0.2455, 0.5289, 0.9196], ["O", "2i", 0.3011, 0.3048, 0.1426], ["O", "2i", 0.3419, 0.0558, 0.0052], ["O", "2i", 0.3636, 0.1486, 0.3831], ["O", "2i", 0.3634, 0.0673, 0.6397], ["O", "2i", 0.4315, 0.8248, 0.8255], ["O", "2i", 0.4505, 0.9521, 0.2175], ["O", "2i", 0.4743, 0.4833, 0.1341], ["O", "2i", 0.4904, 0.7514, 0.0814]], "relaxed_in": "r²SCAN+U (U = 2.4 eV on Ni)", "starting_structure": "a measured one from the Crystallography Open Database"}, "values": {"magnetic_order": "ferrimagnetic", "kind_of_order_is_decided_in_this_method": false, "net_moment_μB_per_formula_unit": 2.0, "magnetisation_T": 0.022, "site_moments_μB": {"Ni1": -1.69, "Ni2": [1.67, -1.67], "Ni3": [1.68, -1.68], "Ni4": [1.69, -1.69], "Ni5": [1.67, -1.67], "Ni6": [1.68, -1.68], "Ni7": 1.68, "Ni8": [1.7, -1.7], "Cl1": [0.04, -0.04], "Cl2": [0.07, 0.0], "Cl3": [0.07, 0.01], "Cl4": [0.07, -0.07], "Cl5": [0.04, -0.04], "O1": [0.06, -0.06], "O2": [0.03, -0.03], "O3": [0.06, -0.06], "O4": [0.03, -0.1], "O5": -0.03, "O6": [0.03, -0.03], "O8": [0.03, -0.03], "O15": [0.06, 0.01], "O17": [0.06, 0.0]}, "with_spin_orbit": {"sizes_of_spin_moments_μB": {"Ni": 1.68}, "net_spin_moment_μB_per_formula_unit": 2.0}, "without_it_on_the_same_k_points": {"sizes_of_spin_moments_μB": {"Ni": 1.68}, "net_spin_moment_μB_per_formula_unit": 2.0}, "list_of_orders": [{"order": "spins opposed in none of the Ni3–Ni4 pairs at 3.11 Å, all of the Ni7–Ni8 pairs at 3.13 Å, all of the Ni6–Ni8 pairs at 3.71 Å, all of the Ni1–Ni7 pairs at 3.72 Å, all of the Ni1–Ni3 pairs at 3.73 Å and all of the Ni5–Ni6 pairs at 5.29 Å", "energy_meV_per_magnetic_atom": -8.2}, {"order": "spins opposed in none of the Ni3–Ni4 pairs at 3.11 Å, all of the Ni7–Ni8 pairs at 3.13 Å, all of the Ni6–Ni8 pairs at 3.71 Å, all of the Ni1–Ni7 pairs at 3.72 Å, all of the Ni1–Ni3 pairs at 3.73 Å and none of the Ni5–Ni6 pairs at 5.29 Å", "energy_meV_per_magnetic_atom": -8.1}, {"order": "the ground state's order (spins opposed in none of the Ni3–Ni4 pairs at 3.11 Å, half of the Ni7–Ni8 pairs at 3.13 Å, all of the Ni6–Ni8 pairs at 3.71 Å, all of the Ni1–Ni7 pairs at 3.72 Å, half of the Ni1–Ni3 pairs at 3.73 Å and none of the Ni5–Ni6 pairs at 5.29 Å)", "energy_meV_per_magnetic_atom": -8.0}, {"order": "parallel spins", "energy_meV_per_magnetic_atom": 0}]}, "ground_state": {"method": "r²SCAN+U", "program": "dft", "energy_above_hull_meV_per_atom": 5}, "notes_on_the_results": {"notes": ["By their coarse meshes of k-points, the list's energies can be several meV off.", "The magnetic order is undecided, since the lowest states are too close to rank with confidence. One of them has opposed spins and no net moment, and the values are for another. Spins are parallel out to 3.11 Å, and opposed in half of the Ni7–Ni8 pairs at 3.13 Å and in half at 3.18 Å. The pairs that O bridges at over 140° are Ni–O–Ni at 3.74 Å (140°), all opposed.", "No state is clearly lower than this one, of those found from 49 collinear starts. The list's distances and energies, per Ni, are from rougher runs with fewer k-points, on the structure relaxed from parallel spins. With the full k-points, and relaxed only where that promised a gain, this state lies 8.0 meV per Ni below parallel spins. Relaxing this order promised next to no gain, so its structure is the one to which the parallel start relaxed. The list leaves out further states, from −8.0 up."]}}